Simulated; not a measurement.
{"formula": "Tb3Se4", "space_group": "I-43d", "property": "band gap", "method": {"name": "HSE06, without phonons or spin–orbit coupling", "program": "our DFT code", "known_error": "In our tests HSE06 closed several narrow gaps, of up to 0.3 eV, and an optical one of 0.75 eV. A zero can also be false where the real crystal has a lower symmetry."}, "notes": ["The calculation keeps the crystal's symmetry, so it could miss a gap that needs orbitals or charges to order, or atoms to pair.", "The remaining notes are on the crystal's structure and ground state.", "A real form can lie above another if it is made at high pressure or temperature. DFT can also misrank two forms, as r²SCAN puts rutile above anatase, and hcp Co above bcc.", "Tb is calculated as trivalent, with its 4f electrons held in the core, so their moment and levels are left out. Its PAW file is pslibrary's, regenerated with an added f projector that was set by agreement with VASP."], "values": {"band_gap_eV": 0.0}, "structure": {"cell": {"a": 8.692}, "sites": [["Tb", "12a", 0.375, 0, 0.25], ["Se", "16c", 0.0712, 0.0712, 0.0712]], "relaxed_in": "r²SCAN", "starting_structure": "a calculated one from the Materials Project"}, "ground_state": {"method": "r²SCAN", "program": "our DFT code", "energy_above_hull_meV_per_atom": 109, "band_gap_eV": 0.0, "magnetic_order_without_4f_moments": "none"}, "notes_on_the_results": {"notes": ["The remaining notes are on the crystal's structure and ground state.", "The crystal lies 109 meV per atom above another structure of this formula, one built by analogy with a form of Tb₃Se₂S₂, in space group C2/m."]}, "run_times": {"this_property": ["Our DFT code, HSE06 single point with band energies (14 atoms, 4×4×4 k-mesh, bands at 2 k-points): 2.2 min on 16 vCPUs (AMD EPYC)."]}}